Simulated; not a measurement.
{"formula": "Ca6InAl2", "space_group": "Immm", "property": "orbital make-up of the electronic states", "method": {"name": "r²SCAN, with Löwdin's projections of the states", "program": "our DFT code", "known_error": "In our tests on 61 crystals, our DFT code and VASP agreed within 0.05 eV on a centre and 1 point on a share nine times in ten, but another choice of orbitals often changes a share by 10 to 60% of itself, and typically moves a centre by 0.1 eV, or by 0.3 for an early metal's d and 0.7 for a metal's p."}, "notes": ["Our DFT code projects the states on free atoms' orbitals, made orthogonal by Löwdin's method, and our own script averages over energy, so counts and shares are approximate.", "A shell's centre is the mean energy of the middle 80% of its filled states, over all its element's atoms, and its marks are the means around their 10% and 90% points. Its count includes its share of the bonds, so a formally empty shell has one too.", "Energies are from the Fermi level, and states are counted down to −17 eV. A shell may have gaps between its marks, so its centre is a mean and needn't be a level. Weight in a distant band can pull a mark far out, and the centre too.", "Densities of states are of both spins, and are converged to about 5%, except beside narrow peaks and in dips. Those at the Fermi level are averaged over about 0.1 eV, so beside a steep edge they take in its tail.", "The rest of the states lies in shells that aren't named, such as most elements' outer s, or in no orbital, as between the atoms. Most metals' empty p shells aren't projected on, so their neighbours' counts and shares take in part of that weight.", "The empty d shell of Ca is projected on for the shares, and not for the counts.", "The d shell of Ca is wide enough to take in part of the neighbours' states, so its weight at the Fermi level can be too high.", "These states are calculated without spin–orbit coupling, which would split In 5p."], "caution": "The crystal's structure or ground state is in some doubt; see the notes after the results.", "values": {"filled_shells": {"In 5s": {"electrons_per_atom": 1.6, "centre_eV": -4.94, "lower_mark_eV": -5.8, "upper_mark_eV": -2.4}, "In 5p": {"electrons_per_atom": 3.6, "centre_eV": -0.99, "lower_mark_eV": -2.5, "upper_mark_eV": -0.2}, "Al 3p": {"electrons_per_atom": 3.2, "centre_eV": -1.32, "lower_mark_eV": -3.5, "upper_mark_eV": -0.2}}, "states_at_the_fermi_level_per_eV_per_atom": 0.61, "mean_states_per_eV_per_atom_in_ranges_from_the_fermi_level": {"−1.5 to 0 eV": 0.73, "−0.3 to 0 eV": 0.81, "0 to 0.3 eV": 0.57, "0 to 1.5 eV": 0.72}, "shares_at_the_fermi_level_percent": {"Ca 3d": 48, "Al 3p": 31, "In 5p": 10, "the rest": 11}, "states_at_the_fermi_level_per_eV_per_atom_of_its_element": {"Ca 3d": 0.43, "In 5s": 0.007, "In 5p": 0.56, "Al 3p": 0.86}}, "structure": {"cell": {"a": 10.152, "b": 10.374, "c": 11.042}, "sites": [["Ca", "8l", 0, 0.2914, 0.3292], ["Ca", "8m", 0.1965, 0, 0.2487], ["Ca", "8n", 0.1811, 0.2731, 0], ["In", "2a", 0, 0, 0], ["In", "2c", 0.5, 0.5, 0], ["Al", "4e", 0.3605, 0, 0], ["Al", "4j", 0.5, 0, 0.3819]], "relaxed_in": "r²SCAN", "starting_structure": "a calculated one from the Alexandria database"}, "ground_state": {"method": "r²SCAN", "program": "our DFT code", "energy_above_hull_meV_per_atom": 49, "magnetic_order": "ferromagnetic", "kind_of_order_is_decided_in_this_method": false}, "notes_on_the_results": {"notes": ["Within 1.5 eV of the Fermi level the density of states, per eV and atom and averaged over about 0.1 eV, is highest (1.13) at −0.30 eV. It stays above half of that from −1.08 to +0.13 eV. Within 1.5 eV of the Fermi level it is lowest (0.47) at the lower end of that range.", "The remaining notes are on the crystal's structure and ground state.", "The magnetic order is undecided, since a rougher run with opposed spins, which are slight within the atomic spheres, ended near or below parallel spins and wasn't followed up. DFT often gives a metal weak moments that the real one lacks, so this one's may not be real."]}, "run_times": {"this_property": ["Our DFT code, r²SCAN single point with density of states, 4 runs (18 atoms, 5×5×5 k-mesh, 9×9×9 k-mesh for the density of states, spin-polarised): 2.5 to 3.4 min each on 16 vCPUs (AMD EPYC), summing to 12 min.", "Of these, the runs added for the analysis of the shells (methods run: r²SCAN) used 93 vCPU-minutes.", "Of these, the runs added for the analysis of the Fermi level (methods run: r²SCAN) used 96 vCPU-minutes.", "A calculation may also rest on runs that weren't added for it."]}}